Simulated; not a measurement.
{"formula": "Ni5(SeO3)4Br2", "space_group": "P-1", "property": "effective masses", "method": {"name": "r²SCAN+U without spin–orbit coupling or phonons, as the bare bands' conductivity masses, averaged over each edge's carriers at 300 K", "program": "The DFT code and BoltzTraP2 26.3.1"}, "notes": ["A carrier's mass is the harmonic mean over directions.", "The distance to the next band is the least at one k-point, among the states within 0.1 eV of the edge.", "The moments are held in their order, which a real crystal may have lost at 300 K. Another order, even of nearly the same energy, can halve or double a heavy mass.", "Values are capped at 50 mₑ. A heavier mass is only rough, and the interpolation's noise can make it far too light.", "These masses can depend strongly on the U, and with the same U two codes differed by a quarter in one of our tests. Real carriers in such a crystal may hop as small polarons, which are left out.", "The remaining notes are on the crystal's structure and ground state.", "In our tests on oxides of divalent Mn or Ni, the gap in r²SCAN with a U was mostly too narrow, by up to 1.8 eV.", "r²SCAN+U can choose the wrong magnetic order, or give one to a crystal that really has none."], "caution": "Some of these results are doubtful; see the notes after them.", "structure": {"cell": {"a": 6.451, "b": 7.651, "c": 7.696, "alpha": 68.08, "beta": 74.01, "gamma": 81.64}, "sites": [["Ni", "1a", 0, 0, 0], ["Ni", "2i", 0.1314, 0.6913, 0.4173], ["Ni", "2i", 0.3232, 0.8748, 0.6474], ["Se", "2i", 0.206, 0.1652, 0.2301], ["Se", "2i", 0.3401, 0.3058, 0.6889], ["Br", "2i", 0.2015, 0.6649, 0.0227], ["O", "2i", 0.0413, 0.7991, 0.63], ["O", "2i", 0.1633, 0.4049, 0.5439], ["O", "2i", 0.1598, 0.9595, 0.2096], ["O", "2i", 0.2657, 0.0775, 0.7826], ["O", "2i", 0.3595, 0.0934, 0.3934], ["O", "2i", 0.4223, 0.7006, 0.4773]], "relaxed_in": "r²SCAN+U (U = 2.4 eV on Ni)", "starting_structure": "a measured one from the Crystallography Open Database"}, "values": {"electron_mass_mₑ": 6.7, "electron_masses_by_direction_mₑ": {"along [1−10]": 2.4, "at 10° from c": 44, "at 20° from [110]": "over 50"}, "electron_density_of_states_mass_mₑ": 8.0, "effective_density_of_conduction_states_at_300_K_per_cm3": 5.7e+20, "distance_to_the_next_conduction_band_of_its_spin_eV": 0.03, "hole_mass_mₑ": 5.1, "hole_masses_by_direction_mₑ": {"at 8° from b": 2.8, "at 18° from the normal to the ab plane": 6.6, "at 9° from the normal to the bc plane": 13}, "hole_density_of_states_mass_mₑ": 5.4, "effective_density_of_valence_states_at_300_K_per_cm3": 3.1e+20, "distance_to_the_next_valence_band_of_its_spin_eV": 0.02}, "ground_state": {"method": "r²SCAN+U", "program": "dft", "energy_above_hull_meV_per_atom": 0, "magnetic_order": "antiferromagnetic"}, "notes_on_the_results": {"notes": ["Electrons: 2.39 mₑ along [1−10], 44.4 at 10° from c and 250 at 20° from [110], with a harmonic mean of 6.74. Their density-of-states mass, with all bands and valleys, is 8.03 mₑ. At the edge's own wavevector, the next band of its spin lies 0.15 eV higher. Among the states within 0.1 eV of the edge, that vertical distance falls to about 0.03 eV.", "The magnetic cell is twice as large as the crystal's primitive cell. That folds the bands, so the next band can be the same one, brought from another wavevector."], "on_the_method": {"known_error": "We have no test on magnets or on bands as narrow as its electrons' and holes', whose masses depend strongly on the functional and the U, and whose real carriers often hop as small polarons."}}, "run_times": {"this_property": ["r²SCAN+U single point with band energies, 8 runs (46 atoms, 72 k-points, spin-polarised): from 1.7 min (bands at 34 k-points) to 6.5 min (bands at 148 k-points) on 16 vCPUs (AMD EPYC), summing to 30 min.", "BoltzTraP2, band interpolation and Boltzmann transport (46 atoms, 34 bands, 339 irreducible k-points): 10 s on 4 vCPUs (AMD EPYC).", "Together these used 8.1 vCPU-hours."]}}